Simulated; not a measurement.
{"formula": "ScNi2", "space_group": "Fd-3m", "property": "relaxed structure and ground state", "method": {"name": "BLYP", "program": "dft", "in_general": "The crystal is relaxed with density functional theory in a plane-wave PAW code, using BLYP, a GGA functional, with spin. DFT starts from a learned potential's guess (PET-MAD or PET-OMat) where that lies near the starting structure, and from the starting structure too where the guess goes far. A few collinear magnetic orders are tried wherever a moment survives, and the relaxation keeps the starting symmetry unless such an order lowers it. All this is at 0 K, for perfectly ordered crystals, without zero-point energy, spin–orbit coupling, a Hubbard U or long-range dispersion forces."}, "values": {"volume_Å3_per_atom": 14.28, "density_g_per_cm3": 6.29, "formation_energy_eV_per_atom": -0.565, "band_gap_eV": 0.0, "magnetic_order": "none"}, "structure": {"origin_choice": 2, "cell": {"a": 6.998}, "sites": [["Sc", "8a", 0.125, 0.125, 0.125], ["Ni", "16d", 0.5, 0.5, 0.5]], "relaxed_in": "BLYP", "starting_structure": "a measured one from the Crystallography Open Database", "before_relaxation": {"space_group": "Fd-3m", "origin_choice": 2, "cell": {"a": 6.906}, "sites": [["Sc", "8a", 0.125, 0.125, 0.125], ["Ni", "16d", 0.5, 0.5, 0.5]]}}, "measured": ["Measured at an unlisted temperature: a = 6.906 Å (Izvestiya Akademii Nauk SSSR, Metally, page 203, 1984; COD 1522484). The relaxed volume is 4.0% larger."], "notes_on_the_results": {"notes": ["Relaxed ScNi₂: space group Fd-3m, 6 atoms in the primitive cell, 14.28 Å³ per atom, 6.29 g/cm³", "Neighbours: Sc has 12 Ni at 2.90 Å and 4 Sc at 3.03 Å. Ni has 6 Ni at 2.47 Å and 6 Sc at 2.90 Å [icosahedron].", "Formation energy: −0.565 eV per atom, from hcp Sc (space group P6_3/mmc) and ferromagnetic fcc Ni (space group Fm-3m).", "Magnetism: no moments. No lower state came from starting with parallel spins.", "Band gap (BLYP): none, so it is a metal. The density of states at the Fermi level, averaged over about 0.1 eV, is 0.71 per eV per atom."]}, "run_times": {"this_calculation": ["BLYP single point, 5 runs (6 atoms): from 3 s (7×7×7 k-mesh, light settings) to 5 s (5×5×5 k-mesh, spin-polarised) on 4 vCPUs (AMD EPYC), summing to 20 s.", "BLYP relaxation (6 atoms, 8×8×8 k-mesh, 5 steps): 7 s on 4 vCPUs (AMD EPYC).", "BLYP single point with band energies (6 atoms, 8×8×8 k-mesh, bands at 96 k-points): 5 s on 4 vCPUs (AMD EPYC).", "Together these used 2.1 vCPU-minutes."]}}